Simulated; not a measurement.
{"formula": "NaLuFeO3", "space_group": "Cmcm", "property": "effective masses", "method": {"name": "r²SCAN+U without spin–orbit coupling or phonons, as the bare bands' conductivity masses, averaged over each edge's carriers at 300 K", "program": "The DFT code and BoltzTraP2 26.3.1"}, "notes": ["The layers lie in the ac plane.", "A carrier's mass is the harmonic mean over directions.", "The distance to the next band is the least at one k-point, among the states within 0.1 eV of the edge.", "r²SCAN puts lutetium's filled 4f level too high, so it may form the valence top here or mix into it, where a real crystal's doesn't.", "The moments are held in their order, which a real crystal may have lost at 300 K. Another order, even of nearly the same energy, can halve or double a heavy mass.", "Values are capped at 50 mₑ. A heavier mass is only rough, and the interpolation's noise can make it far too light.", "These masses can depend strongly on the U, and with the same U two codes differed by a quarter in one of our tests. Real carriers in such a crystal may hop as small polarons, which are left out.", "The remaining notes are on the crystal's structure and ground state.", "In our tests on oxides, the gap in r²SCAN with a U missed measured ones by 0.5 eV on average, and was about as often too wide as too narrow.", "r²SCAN+U can choose the wrong magnetic order, or give one to a crystal that really has none."], "caution": "Some of these results are doubtful; see the notes after them.", "structure": {"cell": {"a": 3.441, "b": 12.502, "c": 8.693}, "sites": [["Na", "4c", 0, 0.346, 0.25], ["Lu", "4a", 0, 0, 0], ["Fe", "4c", 0, 0.6019, 0.25], ["O", "4c", 0, 0.9821, 0.25], ["O", "8f", 0, 0.388, 0.5352]], "relaxed_in": "r²SCAN+U (U = 2.5 eV on Fe)", "starting_structure": "a calculated one from the Open Quantum Materials Database"}, "values": {"electron_mass_mₑ": 0.69, "electron_masses_by_direction_mₑ": {"along b": 0.6, "along a": 0.69, "along c": 0.8}, "electron_mass_within_layers_mₑ": 0.74, "electron_density_of_states_mass_mₑ": 0.67, "effective_density_of_conduction_states_at_300_K_per_cm3": 1.4e+19, "distance_to_the_next_conduction_band_of_its_spin_eV": 0.67, "hole_mass_mₑ": 47, "hole_masses_by_direction_mₑ": {"along a": 32, "along b": "over 50", "along c": "over 50"}, "hole_mass_within_layers_mₑ": 42, "hole_density_of_states_mass_mₑ": 27, "effective_density_of_valence_states_at_300_K_per_cm3": 3.5e+21, "distance_to_the_next_valence_band_of_its_spin_eV": 0.0}, "ground_state": {"method": "r²SCAN+U", "program": "dft", "energy_above_hull_meV_per_atom": 236, "magnetic_order": "antiferromagnetic"}, "notes_on_the_results": {"notes": ["Holes: 32.0 mₑ along a, 60 along b and 61 along c, with a harmonic mean of 46.7. Within the layers the mass runs from 32.0 mₑ along a to 61 along c, with a harmonic mean of 42.0, or 39.0 with the heavier counted as 50. Their density-of-states mass, with all bands and valleys, is 27.1 mₑ. At the edge's own wavevector, the next band of its spin lies 0.06 eV lower. Among the states within 0.1 eV of the edge, that vertical distance falls to zero.", "The magnetic cell is twice as large as the crystal's primitive cell. That folds the bands, so the next band can be the same one, brought from another wavevector.", "The remaining notes are on the crystal's structure and ground state.", "The lowest calculated mixture of competing phases rests on the fitted energy of Fe, with which that metal's compounds are usually off by 0.1 eV for each of its atoms, and seldom by over 0.3. Alloys and other metal-rich compounds of Fe are left out in r²SCAN+U, and one of them might lower the mixture."], "on_the_method": {"known_error": "We have no test on magnets or on bands as narrow as its holes', whose masses depend strongly on the functional and the U, and whose real carriers often hop as small polarons."}}, "run_times": {"this_property": ["r²SCAN+U single point with band energies, 7 runs (24 atoms, 120 k-points, spin-polarised): from 43 s to 3.1 min (both of those: bands at 160 k-points) on 16 vCPUs, summing to 11 min.", "BoltzTraP2, band interpolation and Boltzmann transport (24 atoms, 14 bands, 406 irreducible k-points): 6 s on 4 vCPUs (Intel Xeon).", "Together these used 2.9 vCPU-hours."]}}